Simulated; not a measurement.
{"defect": "Ga in place of As (an antisite)", "place": "2.6 Å into the In₀.₅Ga₀.₅As from interface 1, the upper cation-terminated (001) face of In₀.₅Ga₀.₅As under Al₂O₃", "stack": "Al₂O₃ on cation-terminated In₀.₅Ga₀.₅As(001)", "series": ["Ga on the As site of In₀.₅Ga₀.₅As in a stack of Al₂O₃ on cation-terminated In₀.₅Ga₀.₅As(001), by its depth at interface 1, the upper cation-terminated (001) face of In₀.₅Ga₀.₅As under Al₂O₃"], "model": "The clean cell has 262 atoms and is 11.8 × 11.7 Å in the plane. It repeats 19 Å of In₀.₅Ga₀.₅As and 13 Å of amorphous Al₂O₃, with no vacuum. The cell is a periodic stack of 19 Å of In₀.₅Ga₀.₅As(001), at its own r²SCAN lattice in the plane, and 13 Å of amorphous Al₂O₃, of about 3.2 g/cm³. The alloy is ordered, with In and Ga in alternate planes that are normal to the interface. The channel's two faces have 19 In–O, 14 Ga–O and 2 Ga–H bonds. The film has just enough oxygen to close every shell. The learned potentials NEP89 and PET-MAD melted the film and cooled it over about 140 ps, with restraints that kept the faces' chosen bonds, the layers and a small dipole, and kept it from crystallising. It was chosen from several such quenches for a clean gap and a weak field in the channel, in r²SCAN. r²SCAN made and undid 12 defects in it, to let it settle, and relaxed its atoms and its period. A real interface has many local structures, and this is only one model. The disorder of so small a cell leaves a built-in field of about 0.5 V/nm in the film, in HSE06, which shifts its levels with depth.", "method": "Plane-wave PAW DFT in our DFT code, with waves that fade out about a cutoff of 510 eV and end at 561, the one k-point (¼, ¼, ¼) and 0.01 eV of Gaussian smearing. The meta-GGA r²SCAN and the screened hybrid HSE06 each relaxed all the atoms, at a fixed lattice. The learned potential PET-MAD, which knows no charge, relaxed 81 starts near this site and proposed 24 forms. Rough neutral single points, and then the relaxed states' orbitals, suggested which charges could be stable with the Fermi level between about -0.3 and 1.1 eV on HSE06's scale below. No charge past ±4 was tried, nor past ±2 in a cell that differs from the clean one only by an O atom or an added H. r²SCAN relaxed the likeliest forms, and some that were built by rule, with the charge +4, +3, +2, +1, 0, −1 or −2. In each charge that it held, it also relaxed any new form among the lowest two that another learned potential found from those forms and 32 or more distortions. That search had two rounds, whose starts and forms are counted together, repeats included. The second had more and other distortions, and handed up to twice as many forms to r²SCAN. HSE06 relaxed the lowest of them and further starts, with the charge +2, +1, 0, −1 or −2. Each charge's lowest state was then solved again, in every functional, with a free spin and a search for lower electronic states. A charge counts only if it stays at the defect. Its periodic images are removed by this study's own solution of Komsa and Pasquarello's model, with a Gaussian charge and a fitted dipole between layers of calculated permittivity, lined up at the far atoms. As a check, HSE06 relaxed each state again in a cell of twice the area, without that search. A layer's band edges are calculated apart, in the same functional on a k-mesh, and lined up by the potential at its inner atoms. They are the bulk material's, and lack a thin layer's confinement, though a monolayer's are those of the lone sheet. A crystal's have r²SCAN's shift from spin–orbit coupling, which nothing else has, and a glass's lie in the tails of its bands. No energy has vibrations or temperature.", "known_errors": "Against 10 measured levels of dangling bonds at Si and SiC under SiO₂, HSE06 was 0.58 eV off on average (28% of the gap). That failed our check, as it did no better between like cases than predicting no change. On Si its +1/0 levels were on average 0.31 eV too low (28%), and its 0/−1 levels 0.13 eV too high (12%). On SiC those of a C adatom over a second-layer C, which may not be the measured centre, were 2.01 eV too high (62%). Against 46 measured levels of main-group defects in bulk crystals, placed in the middle of such stacks' channels, HSE06 gave a value for 43, and was 0.13 eV off on average (7% of the gap). That missed our marks, but beat predicting no change between like cases. Against 24 measured levels of transition metals placed likewise, HSE06 was 0.18 eV off on average (13% of the gap). That passed our check. Against 9 measured levels in insulators, which are less surely assigned, HSE06 gave a value for 7, and was 0.54 eV off on average (8% of the insulator's calculated gap), mostly too low. That missed our marks, but beat predicting no change between like cases. Against 36 measured valence offsets at insulators, HSE06 was 0.73 eV off on average (36% of their size), mostly too low. That missed our marks, but beat predicting no change between like cases. HSE06's isotropic hyperfine couplings were a median of 22% from 9 measured ones. That missed our marks, but beat predicting no change between like cases. This stack's HSE06 barrier for holes from In₀.₅Ga₀.₅As into amorphous Al₂O₃, as a mean over its interfaces, is 0.50 eV (19%) under one laboratory's measurement. This stack's HSE06 barrier for electrons from the valence edge of In₀.₅Ga₀.₅As into amorphous Al₂O₃, as a mean over its interfaces, is 0.08 eV (2%) under the median of 2 laboratories' measurements. A 4×4 k-mesh moved r²SCAN's formation energies of seven defects by up to 0.03 eV (about 1%) in a stack on Si that is 12 Å wide, and a Si vacancy's by 0.18 eV (about 5%) in one of 11 Å. The search for forms had one round unless the method says two, and it can miss a lower one, above all in a glass. After one round, a harder search put some charge over 0.1 eV lower in r²SCAN in 18 of 70 random defects, by 0.55 eV on average (19% of those formation energies) and up to 1.3. After two, a third round did so in 8 of 50 others, by 0.47 eV on average (23% of those formation energies) and up to 1.0. A state with fewer than two unpaired electrons had our DFT code's light search for lower electronic states, and its standard one lowered none of 180 such states. In 139 defects, VASP's r²SCAN levels on the same structures differed by 0.02 eV on average (0.8% of the first layer's HSE06 gap).", "notes": ["In HSE06 these atoms have left their sites in the clean stack, by up to 2.1 Å: in charge +2 and +1, Ga263 and In99; in charge 0 and −1, In99. The energies and levels of such a charge include that rearrangement.", "A cell of twice the area moves HSE06's energy of charge +2 by +0.17 eV, +1 by +0.17 eV and 0 by +0.29 eV, so the values aren't converged to better than that.", "In charge +2 it lies 0.7 Å into the In₀.₅Ga₀.₅As from interface 1, the upper cation-terminated (001) face of In₀.₅Ga₀.₅As under Al₂O₃.", "In charge +1 it lies 0.7 Å into the In₀.₅Ga₀.₅As from interface 1, the upper cation-terminated (001) face of In₀.₅Ga₀.₅As under Al₂O₃.", "At a level outside the gap of In₀.₅Ga₀.₅As, one of the two charges would in time give its carrier to those bands. It stays at the defect here, since this thin cell's gap is wider or its own atoms hold it."], "conventions": "Edges, levels and orbitals count from each functional's own valence edge of In₀.₅Ga₀.₅As, where that layer comes nearest to the defect. A formation energy has the Fermi level there, and exchanges atoms with α-Ga and grey As. A solid element has its r²SCAN structure, with rVV10 for As, a dense k-mesh, and no spin unless it's Cr, Mn, Fe, Co or Ni. A hybrid's energy for a metal is a doubtful zero, as the program often warned there of an unstable state, and its search lowered Co and Ni by 0.1 to 0.3 eV an atom. Atoms keep their numbers in the clean stack. The near atoms' places count from the defect's centre, with z across the layers. Each is at its periodic image nearest that, so a bond may cross the cell's edge. An IAO charge is an atom's charge in our DFT code's intrinsic atomic orbitals. A distortion includes any shift of whole layers against each other, which so small a cell can exaggerate.", "the_site_in_the_clean_stack_in_HSE06": {"atoms": [{"atom": "As89", "bonds_angstrom": ["Ga 2.464", "Ga 2.502", "In 2.641", "In 2.663"], "bond_angles_degrees": [99.8, 108.9, 109.6, 111.1, 111.7, 115.3], "iao_charge": -0.19}]}, "band_edges_eV": {"HSE06": {"In₀.₅Ga₀.₅As": {"valence": 0.0, "conduction": 0.52}, "amorphous Al₂O₃": {"valence": -2.38, "conduction": 3.06}}, "HISS": {"In₀.₅Ga₀.₅As": {"valence": 0.0, "conduction": 0.84}, "amorphous Al₂O₃": {"valence": -2.88, "conduction": 3.62}}, "TASK": {"In₀.₅Ga₀.₅As": {"valence": 0.0, "conduction": 0.83}, "amorphous Al₂O₃": {"valence": -1.91, "conduction": 4.2}}, "r²SCAN": {"In₀.₅Ga₀.₅As": {"valence": 0.0, "conduction": 0.19}, "amorphous Al₂O₃": {"valence": -1.75, "conduction": 2.62}}, "G₀W₀ from HSE06, in the bulk crystal, on HSE06's scale, with no like correction to the defect's levels": {"known_error": "G₀W₀'s edges aren't shown to be better than the hybrids'. It has no vertex terms or vibrations, its gap of Si is 1.41 eV, or 26% over the 1.12 measured at room temperature, and a start from r²SCAN made seven crystals' gaps 6 to 15% narrower.", "In₀.₅Ga₀.₅As": {"valence": -0.53, "conduction": 0.14}}}, "lowest held charges as the Fermi level rises through the gap of In₀.₅Ga₀.₅As": {"HSE06": ["+2", "0"], "HISS": ["+2", "0"], "TASK": ["+2", "0"], "r²SCAN": ["+2", "0"]}, "charge_transition_levels": [{"charges": "+2/+1", "eV": {"HSE06": 0.59, "HISS": 0.78, "TASK": 0.48, "r²SCAN": 0.35}, "against In₀.₅Ga₀.₅As": {"over the conduction edge": ["HSE06", "r²SCAN"], "in the gap": ["HISS", "TASK"]}, "in_HSE06": {"both_charges_can_be_the_lowest": false, "mass_weighted_distortion_angstrom_root_u": 6.3, "note": "The two charges differ in their bonds, so the distortion and any relaxation energy include that rebonding, which may have a barrier.", "from the edges of In₀.₅Ga₀.₅As, eV": {"over_valence": 0.59, "under_conduction": -0.07}, "from the edges of amorphous Al₂O₃, eV": {"over_valence": 2.97, "under_conduction": 2.47}, "at the fixed atoms of charge +2": {"vertical_level_eV": 1.08, "relaxation_energy_eV": 0.49}, "at the fixed atoms of charge +1": {"vertical_level_eV": 0.15, "relaxation_energy_eV": 0.44}, "eV in a cell of twice the area": 0.59}}, {"charges": "+2/0", "eV": {"HSE06": 0.26, "HISS": 0.28, "TASK": 0.12, "r²SCAN": 0.05}, "against In₀.₅Ga₀.₅As": {"in the gap": ["HSE06", "HISS", "TASK", "r²SCAN"]}, "in_HSE06": {"both_charges_can_be_the_lowest": true, "mass_weighted_distortion_angstrom_root_u": 30.7, "note": "The two charges differ in their bonds, so the distortion and any relaxation energy include that rebonding, which may have a barrier.", "from the edges of In₀.₅Ga₀.₅As, eV": {"over_valence": 0.26, "under_conduction": 0.26}, "from the edges of amorphous Al₂O₃, eV": {"over_valence": 2.64, "under_conduction": 2.8}, "eV in a cell of twice the area": 0.32}}, {"charges": "+1/0", "eV": {"HSE06": -0.07, "HISS": -0.22, "TASK": -0.24, "r²SCAN": -0.25}, "against In₀.₅Ga₀.₅As": {"under the valence edge": ["HSE06", "HISS", "TASK", "r²SCAN"]}, "in_HSE06": {"both_charges_can_be_the_lowest": false, "mass_weighted_distortion_angstrom_root_u": 30.7, "note": "The two charges differ in their bonds, so the distortion and any relaxation energy include that rebonding, which may have a barrier.", "from the edges of In₀.₅Ga₀.₅As, eV": {"over_valence": -0.07, "under_conduction": 0.59}, "from the edges of amorphous Al₂O₃, eV": {"over_valence": 2.3, "under_conduction": 3.13}, "at the fixed atoms of charge +1": {"vertical_level_eV": 0.96, "relaxation_energy_eV": 1.03}, "eV in a cell of twice the area": 0.04}}, {"charges": "0/−1", "eV": {"HSE06": 1.23, "HISS": 1.52, "TASK": 1.1, "r²SCAN": 0.85}, "against In₀.₅Ga₀.₅As": {"over the conduction edge": ["HSE06", "HISS", "TASK", "r²SCAN"]}, "in_HSE06": {"both_charges_can_be_the_lowest": false, "mass_weighted_distortion_angstrom_root_u": 12.6, "note": "The two charges differ in their bonds, so the distortion and any relaxation energy include that rebonding, which may have a barrier.", "from the edges of In₀.₅Ga₀.₅As, eV": {"over_valence": 1.23, "under_conduction": -0.71}, "from the edges of amorphous Al₂O₃, eV": {"over_valence": 3.61, "under_conduction": 1.83}, "at the fixed atoms of charge −1": {"vertical_level_eV": 0.27, "relaxation_energy_eV": 0.96}, "eV in a cell of twice the area": 1.03}}, {"charges": "0/−2", "eV": {"HSE06": 1.09, "HISS": 1.32, "TASK": 0.95, "r²SCAN": 0.79}, "against In₀.₅Ga₀.₅As": {"over the conduction edge": ["HSE06", "HISS", "TASK", "r²SCAN"]}, "in_HSE06": {"both_charges_can_be_the_lowest": true, "mass_weighted_distortion_angstrom_root_u": 14.1, "note": "The two charges differ in their bonds, so the distortion and any relaxation energy include that rebonding, which may have a barrier.", "from the edges of In₀.₅Ga₀.₅As, eV": {"over_valence": 1.09, "under_conduction": -0.57}, "from the edges of amorphous Al₂O₃, eV": {"over_valence": 3.47, "under_conduction": 1.97}, "eV in a cell of twice the area": 0.91}}, {"charges": "−1/−2", "eV": {"HSE06": 0.95, "HISS": 1.13, "TASK": 0.81, "r²SCAN": 0.73}, "against In₀.₅Ga₀.₅As": {"over the conduction edge": ["HSE06", "HISS", "r²SCAN"], "in the gap": ["TASK"]}, "in_HSE06": {"both_charges_can_be_the_lowest": false, "mass_weighted_distortion_angstrom_root_u": 4.4, "from the edges of In₀.₅Ga₀.₅As, eV": {"over_valence": 0.95, "under_conduction": -0.43}, "from the edges of amorphous Al₂O₃, eV": {"over_valence": 3.33, "under_conduction": 2.11}, "at the fixed atoms of charge −1": {"vertical_level_eV": 1.34, "relaxation_energy_eV": 0.39}, "at the fixed atoms of charge −2": {"vertical_level_eV": 0.61, "relaxation_energy_eV": 0.34}, "eV in a cell of twice the area": 0.8}}], "U = E(q+1) + E(q−1) − 2E(q), in eV, by q": {"+1": {"HSE06": -0.67, "HISS": -1.0, "TASK": -0.72, "r²SCAN": -0.6}, "0": {"HSE06": 1.3, "HISS": 1.73, "TASK": 1.34, "r²SCAN": 1.11}, "−1": {"HSE06": -0.28, "HISS": -0.38, "TASK": -0.28, "r²SCAN": -0.12}}, "charge_states": [{"charge": "+2", "formation_energy_eV": {"HSE06": 0.68, "HISS": 0.56, "r²SCAN": 1.19}, "in_HSE06": {"net_spin_moment_mu_B": 0, "atoms": [{"atom": "Ga263", "bonds_angstrom": {"O137": 1.919, "O105": 1.922, "In99": 2.675, "As92": 2.744}, "bond_angles_degrees": [89.0, 95.8, 96.7, 97.0, 118.8, 143.2], "iao_charge": 0.51}, {"atom": "In99", "bonds_angstrom": {"O111": 2.233, "Ga263": 2.675, "In81": 2.871}, "bond_angles_degrees": [75.8, 122.5, 137.0], "iao_charge": 0.43, "iao_charge_in_the_clean_stack": 0.95}, {"atom": "O105", "bonds_angstrom": {"Al143": 1.735, "Ga263": 1.922, "Ga100": 1.922}, "bond_angles_degrees": [103.9, 115.5, 124.1], "iao_charge": -0.83, "iao_charge_in_the_clean_stack": -0.86}, {"atom": "O184", "bonds_angstrom": {"Al202": 1.712, "Al143": 1.788, "Al207": 1.843}, "bond_angles_degrees": [89.3, 130.4, 131.7], "iao_charge": -0.91, "iao_charge_in_the_clean_stack": -0.9}, {"atom": "In101", "bonds_angstrom": {"O108": 2.122, "O235": 2.184, "As95": 2.617, "As90": 2.751}, "bond_angles_degrees": [91.0, 104.0, 108.7, 110.2, 116.5, 125.1], "iao_charge": 0.9, "iao_charge_in_the_clean_stack": 0.93}, {"atom": "O113", "bonds_angstrom": {"Al180": 1.79, "Al210": 1.839, "Ga98": 1.902}, "bond_angles_degrees": [94.3, 125.1, 139.4], "iao_charge": -0.86, "iao_charge_in_the_clean_stack": -0.89}, {"atom": "O112", "bonds_angstrom": {"Al180": 1.69, "Ga100": 1.749}, "bond_angles_degrees": [167.4], "iao_charge": -0.88, "iao_charge_in_the_clean_stack": -0.86}, {"atom": "Al143", "bonds_angstrom": {"O162": 1.73, "O105": 1.735, "O184": 1.788, "O238": 1.791}, "bond_angles_degrees": [86.1, 94.1, 102.8, 121.2, 124.3, 124.3], "iao_charge": 1.35, "iao_charge_in_the_clean_stack": 1.33}], "new_bonds_angstrom": {"In81–In99": 2.87, "As92–Ga263": 2.74, "Ga98–O113": 1.9, "In99–Ga263": 2.67, "O105–Ga263": 1.92, "O137–Ga263": 1.92, "Al143–O184": 1.79}, "broken_bonds_angstrom": {"In99–O105": 3.45, "In99–O184": 3.85, "In101–O113": 2.91, "O112–Al143": 3.15}, "largest_move_of_a_host_atom_angstrom": {"within 5 Å": 1.66, "beyond": 0.49}, "included_correction_for_periodic_images_eV": 0.19, "near_atoms_angstrom": {"In99": [-1.24, 0.02, 1.58], "In81": [-1.67, -1.7, -0.68], "Ga263": [1.02, 1.4, 1.93], "Ga84": [1.83, 1.6, -1.24], "As73": [0.14, -2.94, -2.23], "As75": [0.1, 2.87, -2.36], "As74": [2.91, -0.23, -2.35], "O111": [-0.78, -0.22, 3.75], "O105": [0.17, 3.09, 2.28], "As78": [-3.04, -0.2, -2.34], "O107": [0.13, -2.75, 2.74], "As96": [-2.91, 2.48, 0.83], "As92": [3.0, 2.75, 0.58], "Ga98": [1.96, -2.86, 2.36], "In67": [-1.44, 1.28, -3.81], "O137": [1.95, 1.26, 3.6], "Ga66": [1.46, -1.61, -3.86], "As90": [3.17, -3.54, 0.47], "Ga100": [1.43, 4.39, 1.63], "Al143": [-0.62, 3.49, 3.77], "Al202": [-1.05, 0.7, 5.23], "O184": [-1.52, 2.26, 4.7], "O113": [2.63, -3.92, 3.79], "O238": [0.75, 3.55, 4.93], "Al210": [2.94, -2.48, 4.89], "O162": [-2.04, 4.46, 3.9], "O112": [1.91, 5.24, 3.08], "Al207": [-2.45, 3.61, 5.54], "O108": [-5.46, -3.27, 3.09], "In101": [4.98, -4.62, 2.24], "Al180": [2.69, -5.63, 4.3], "As95": [-5.74, 5.74, 0.33], "O235": [4.49, 5.77, 3.88]}}, "change of HSE06's formation energy in a cell of twice the area, eV": 0.17, "higher_forms_without_the_electronic_search": {"r²SCAN": [{"eV_higher": 0.38, "net_spin_moment_mu_B": 0, "new_bonds_angstrom": {"In81–Ga263": 2.59, "As90–Ga263": 2.53, "Ga98–O113": 1.85, "In99–O137": 2.14, "In99–Ga263": 2.65, "In101–O116": 2.3, "Al143–O184": 1.78, "Al177–O209": 1.99}, "broken_bonds_angstrom": {"As90–In101": 4.35, "As96–In99": 4.17, "In99–O184": 3.6, "In101–O113": 3.13, "O112–Al143": 3.3}}, {"eV_higher": 0.55, "net_spin_moment_mu_B": 0, "new_bonds_angstrom": {"Ga84–Ga263": 2.85, "Ga98–O113": 1.92, "O105–Ga263": 1.94, "O111–Ga263": 2.11, "O137–Ga263": 1.99, "Al143–O184": 1.82}, "broken_bonds_angstrom": {"In99–O105": 4.31, "In99–O111": 3.41, "In99–O184": 2.75, "In101–O113": 2.83, "O112–Al143": 2.89}}, {"eV_higher": 0.83, "net_spin_moment_mu_B": 0, "new_bonds_angstrom": {"In81–Ga263": 2.59, "Ga98–O113": 1.87, "In99–O137": 2.12, "In99–Ga263": 2.58, "O107–Ga263": 2.07, "Al143–O184": 1.79}, "broken_bonds_angstrom": {"As96–In99": 4.02, "In99–O184": 3.55, "In101–O113": 3.05, "O112–Al143": 3.04}}, {"eV_higher": 1.12, "net_spin_moment_mu_B": 0, "new_bonds_angstrom": {"In81–Ga84": 2.93, "Ga98–O113": 1.93, "In99–O162": 2.36, "In99–Ga263": 2.8, "O111–Ga263": 1.97, "O137–Ga263": 1.98}, "broken_bonds_angstrom": {"In99–O111": 3.28, "In101–O113": 2.76}}, {"eV_higher": 1.16, "net_spin_moment_mu_B": 0, "new_bonds_angstrom": {"In81–Ga263": 2.61, "Ga84–Ga263": 2.43, "Ga98–O113": 1.93}, "broken_bonds_angstrom": {"In101–O113": 2.85}}]}}, {"charge": "+1", "formation_energy_eV": {"HSE06": 1.27, "HISS": 1.34, "r²SCAN": 1.53}, "in_HSE06": {"net_spin_moment_mu_B": 1, "atoms": [{"atom": "Ga263", "bonds_angstrom": {"O105": 1.912, "O137": 1.949, "In99": 2.667, "Ga84": 2.83}, "bond_angles_degrees": [92.4, 95.7, 96.2, 107.1, 119.9, 138.2], "iao_charge": 0.52}, {"atom": "Ga84", "bonds_angstrom": {"As74": 2.483, "As75": 2.493, "As92": 2.571, "Ga263": 2.83}, "bond_angles_degrees": [63.4, 105.2, 107.8, 110.2, 116.3, 133.4], "iao_charge": 0.05, "iao_charge_in_the_clean_stack": 0.11}, {"atom": "In99", "bonds_angstrom": {"O111": 2.277, "Ga263": 2.667, "In81": 2.88, "As96": 3.015}, "bond_angles_degrees": [75.1, 94.6, 102.3, 115.0, 120.7, 135.5], "iao_charge": 0.42, "iao_charge_in_the_clean_stack": 0.95}, {"atom": "O105", "bonds_angstrom": {"Al143": 1.734, "Ga263": 1.912, "Ga100": 1.937}, "bond_angles_degrees": [105.2, 115.6, 123.8], "iao_charge": -0.82, "iao_charge_in_the_clean_stack": -0.86}, {"atom": "O184", "bonds_angstrom": {"Al202": 1.714, "Al143": 1.795, "Al207": 1.839}, "bond_angles_degrees": [89.5, 130.6, 131.7], "iao_charge": -0.91, "iao_charge_in_the_clean_stack": -0.9}, {"atom": "In101", "bonds_angstrom": {"O108": 2.13, "O235": 2.202, "As95": 2.61, "As90": 2.746}, "bond_angles_degrees": [91.3, 104.1, 108.9, 110.6, 116.7, 124.1], "iao_charge": 0.89, "iao_charge_in_the_clean_stack": 0.93}, {"atom": "O113", "bonds_angstrom": {"Al180": 1.783, "Al210": 1.832, "Ga98": 1.904}, "bond_angles_degrees": [94.4, 126.0, 138.5], "iao_charge": -0.87, "iao_charge_in_the_clean_stack": -0.89}, {"atom": "O112", "bonds_angstrom": {"Al180": 1.688, "Ga100": 1.757}, "bond_angles_degrees": [162.3], "iao_charge": -0.88, "iao_charge_in_the_clean_stack": -0.86}], "new_bonds_angstrom": {"In81–In99": 2.88, "Ga84–Ga263": 2.83, "Ga98–O113": 1.9, "In99–Ga263": 2.67, "O105–Ga263": 1.91, "O137–Ga263": 1.95, "Al143–O184": 1.8}, "broken_bonds_angstrom": {"In99–O105": 3.45, "In99–O184": 3.79, "In101–O113": 2.94, "O112–Al143": 3.1}, "largest_move_of_a_host_atom_angstrom": {"within 5 Å": 1.62, "beyond": 0.51}, "hirshfeld_spins": {"Ga84": 0.27, "In99": 0.09, "In81": 0.08, "Ga263": 0.07}, "hyperfine_couplings_MHz": [{"atom": "Ga84", "isotope": "Ga-69", "isotropic": 1532.2, "principal_values": [1475.7, 1480.3, 1640.7]}, {"atom": "In99", "isotope": "In-115", "isotropic": 707.9, "principal_values": [677.4, 680.7, 765.7]}, {"atom": "In81", "isotope": "In-115", "isotropic": 273.2, "principal_values": [245.0, 246.5, 328.1]}, {"atom": "Ga263", "isotope": "Ga-69", "isotropic": 183.9, "principal_values": [155.7, 168.6, 227.3]}], "localised_orbitals": [{"eV": 0.17, "spin": "up", "filling": 1.0, "share_on_the_near_atoms": 0.51, "largest_shares": {"Ga84": 0.24, "Ga263": 0.08, "In99": 0.08, "As74": 0.07}}, {"eV": 0.95, "spin": "down", "filling": 0.0, "share_on_the_near_atoms": 0.47, "largest_shares": {"Ga84": 0.2, "In99": 0.1, "In81": 0.09, "Ga263": 0.06}}], "included_correction_for_periodic_images_eV": 0.06, "near_atoms_angstrom": {"Ga84": [1.45, 1.26, -0.88], "In99": [-1.38, 0.06, 1.63], "In81": [-1.57, -1.61, -0.7], "Ga263": [0.94, 1.36, 1.9], "As75": [0.14, 2.82, -2.31], "As74": [2.88, -0.2, -2.3], "As73": [0.15, -2.96, -2.25], "O105": [0.18, 3.07, 2.27], "As78": [-3.04, -0.2, -2.36], "O111": [-0.78, -0.25, 3.81], "O107": [0.13, -2.77, 2.75], "As96": [-2.93, 2.51, 0.79], "As92": [3.0, 2.76, 0.52], "Ga98": [1.96, -2.88, 2.35], "O137": [1.94, 1.23, 3.57], "In67": [-1.43, 1.31, -3.78], "Ga66": [1.51, -1.6, -3.83], "As90": [3.17, -3.54, 0.47], "Ga100": [1.48, 4.36, 1.63], "Al143": [-0.6, 3.48, 3.76], "Al202": [-1.03, 0.7, 5.26], "O184": [-1.5, 2.25, 4.72], "O113": [2.62, -3.93, 3.8], "Al210": [2.95, -2.48, 4.88], "O112": [1.85, 5.25, 3.09], "Al207": [-2.44, 3.61, 5.54], "O108": [-5.45, -3.27, 3.08], "In101": [5.0, -4.62, 2.21], "Al180": [2.68, -5.64, 4.28], "As95": [-5.74, 5.75, 0.3], "O235": [4.47, 5.77, 3.86]}}, "change of HSE06's formation energy in a cell of twice the area, eV": 0.17, "higher_forms_without_the_electronic_search": {"r²SCAN": [{"eV_higher": 0.38, "net_spin_moment_mu_B": 1, "new_bonds_angstrom": {"In81–Ga263": 2.6, "Ga84–Ga263": 2.43, "Ga98–O113": 1.93, "In99–Ga263": 2.74}, "broken_bonds_angstrom": {"In101–O113": 2.83}}, {"eV_higher": 0.86, "net_spin_moment_mu_B": 1, "new_bonds_angstrom": {"In81–Ga263": 2.65, "Ga84–Ga263": 2.4, "Ga98–Ga263": 2.54}}, {"eV_higher": 1.03, "net_spin_moment_mu_B": 1, "new_bonds_angstrom": {"In81–Ga84": 2.94, "Ga98–Ga263": 2.57, "In99–Ga263": 2.75, "O111–Ga263": 1.95, "O137–Ga263": 1.99}, "broken_bonds_angstrom": {"In99–O111": 3.06}}, {"eV_higher": 1.07, "net_spin_moment_mu_B": 1, "new_bonds_angstrom": {"In81–Ga84": 2.91, "Ga98–O113": 1.95, "In99–Ga263": 2.66, "O111–Ga263": 2.0, "O137–Ga263": 2.02}, "broken_bonds_angstrom": {"In99–O111": 2.97, "In101–O113": 2.72}}, {"eV_higher": 1.38, "net_spin_moment_mu_B": 1, "new_bonds_angstrom": {"In81–Ga263": 2.61, "Ga98–Ga263": 2.44, "In99–Ga263": 2.78}}]}}, {"charge": "0", "formation_energy_eV": {"HSE06": 1.2, "HISS": 1.12, "r²SCAN": 1.28}, "in_HSE06": {"net_spin_moment_mu_B": 0, "atoms": [{"atom": "Ga263", "bonds_angstrom": {"Ga84": 2.395, "In81": 2.526, "In99": 2.527}, "bond_angles_degrees": [101.1, 127.8, 131.0], "iao_charge": -0.11}, {"atom": "As96", "bonds_angstrom": {"Ga104": 2.465, "Ga88": 2.484, "In83": 2.633}, "bond_angles_degrees": [96.0, 99.8, 99.9], "iao_charge": -0.21, "iao_charge_in_the_clean_stack": -0.18}, {"atom": "In99", "bonds_angstrom": {"O111": 2.144, "O137": 2.148, "O105": 2.153, "Ga263": 2.527}, "bond_angles_degrees": [85.1, 85.2, 108.7, 113.5, 121.2, 138.0], "iao_charge": 0.87, "iao_charge_in_the_clean_stack": 0.95}, {"atom": "O184", "bonds_angstrom": {"Al202": 1.712, "Al143": 1.797, "Al207": 1.835}, "bond_angles_degrees": [88.9, 131.0, 132.8], "iao_charge": -0.92, "iao_charge_in_the_clean_stack": -0.9}, {"atom": "In101", "bonds_angstrom": {"O108": 2.125, "O235": 2.221, "As95": 2.608, "As90": 2.774}, "bond_angles_degrees": [91.7, 103.4, 108.2, 110.7, 117.2, 124.5], "iao_charge": 0.88, "iao_charge_in_the_clean_stack": 0.93}, {"atom": "O113", "bonds_angstrom": {"Al180": 1.789, "Al210": 1.847, "Ga98": 1.91}, "bond_angles_degrees": [93.8, 127.0, 138.4], "iao_charge": -0.87, "iao_charge_in_the_clean_stack": -0.89}, {"atom": "O112", "bonds_angstrom": {"Al180": 1.691, "Ga100": 1.778}, "bond_angles_degrees": [165.4], "iao_charge": -0.89, "iao_charge_in_the_clean_stack": -0.86}, {"atom": "Al143", "bonds_angstrom": {"O105": 1.715, "O162": 1.727, "O238": 1.795, "O184": 1.797}, "bond_angles_degrees": [86.1, 92.2, 104.9, 117.7, 123.7, 125.7], "iao_charge": 1.34, "iao_charge_in_the_clean_stack": 1.33}], "new_bonds_angstrom": {"In81–Ga263": 2.53, "Ga84–Ga263": 2.39, "Ga98–O113": 1.91, "In99–O137": 2.15, "In99–Ga263": 2.53, "Al143–O184": 1.8}, "broken_bonds_angstrom": {"As96–In99": 3.97, "In99–O184": 3.41, "In101–O113": 2.94, "O112–Al143": 3.05}, "largest_move_of_a_host_atom_angstrom": {"within 5 Å": 1.45, "beyond": 0.88}, "localised_orbitals": [{"eV": 1.88, "spin": "both", "filling": 0.0, "share_on_the_near_atoms": 0.46, "largest_shares": {"Ga263": 0.22, "In99": 0.04}}], "included_correction_for_periodic_images_eV": -0.04, "near_atoms_angstrom": {"Ga263": [0.0, 0.0, 0.0], "Ga84": [1.55, 1.39, -1.18], "In81": [-1.63, -1.74, -0.84], "In99": [0.3, 0.83, 2.37], "O105": [0.05, 2.97, 2.39], "As75": [0.12, 2.96, -2.44], "As74": [2.95, -0.17, -2.47], "As73": [0.13, -3.05, -2.36], "As78": [-3.08, -0.18, -2.39], "As96": [-2.91, 2.53, 0.78], "O107": [0.13, -2.75, 2.83], "As92": [2.92, 2.7, 0.47], "O111": [-0.64, -0.16, 4.02], "Ga98": [1.93, -2.86, 2.38], "In67": [-1.44, 1.33, -3.79], "O137": [1.92, 1.19, 3.74], "Ga66": [1.5, -1.62, -3.87], "In83": [-1.64, 4.18, -0.83], "Ga88": [-4.34, 1.34, -0.86], "As90": [3.11, -3.48, 0.44], "Ga100": [1.37, 4.17, 1.69], "Al143": [-0.62, 3.5, 3.88], "O184": [-1.49, 2.28, 4.88], "Al202": [-1.0, 0.75, 5.46], "O113": [2.58, -3.94, 3.81], "O238": [0.76, 3.55, 5.01], "Al210": [2.94, -2.5, 4.9], "O112": [1.82, 5.15, 3.1], "O162": [-2.06, 4.44, 3.99], "Ga104": [-4.53, 4.19, 1.61], "O108": [-5.48, -3.28, 3.08], "In101": [4.95, -4.59, 2.19], "Al207": [-2.45, 3.65, 5.63], "Al180": [2.64, -5.67, 4.26], "As95": [-5.79, 5.77, 0.27], "O235": [4.44, 5.76, 3.84]}}, "change of HSE06's formation energy in a cell of twice the area, eV": 0.29, "higher_forms_without_the_electronic_search": {"r²SCAN": [{"eV_higher": 0.46, "net_spin_moment_mu_B": 0, "new_bonds_angstrom": {"In81–Ga84": 2.99, "In81–In99": 2.94, "Ga84–Ga263": 2.84, "As92–Ga263": 2.74, "Ga98–O113": 1.91, "In99–Ga263": 2.72, "O105–Ga263": 1.92, "O137–Ga263": 1.99, "Al143–O184": 1.81}, "broken_bonds_angstrom": {"Ga84–As92": 3.05, "In99–O105": 3.41, "In99–O184": 3.66, "In101–O113": 2.94, "O112–Al143": 3.06}}, {"eV_higher": 0.49, "net_spin_moment_mu_B": 0, "new_bonds_angstrom": {"In81–Ga263": 2.54, "Ga84–Ga263": 2.4, "In99–O137": 2.12, "In99–Ga263": 2.58, "Al143–O184": 1.81}, "broken_bonds_angstrom": {"As96–In99": 4.17, "In99–O184": 3.45, "O112–Al143": 2.85}}, {"eV_higher": 0.91, "net_spin_moment_mu_B": 0, "new_bonds_angstrom": {"In81–Ga263": 2.61, "Ga84–Ga263": 2.39, "Ga98–Ga263": 2.41}}, {"eV_higher": 1.11, "net_spin_moment_mu_B": 0, "new_bonds_angstrom": {"In81–Ga84": 2.94, "Ga98–Ga263": 2.44, "In99–Ga263": 2.56, "O111–Ga263": 1.95, "O137–Ga263": 2.04}, "broken_bonds_angstrom": {"In99–O111": 3.05}}]}}, {"charge": "−1", "formation_energy_eV": {"HSE06": 2.43, "HISS": 2.64, "r²SCAN": 2.13}, "in_HSE06": {"net_spin_moment_mu_B": 1, "atoms": [{"atom": "Ga263", "bonds_angstrom": {"Ga84": 2.399, "In99": 2.531, "In81": 2.539, "Ga98": 2.582}, "bond_angles_degrees": [78.9, 96.3, 105.7, 122.1, 122.9, 123.2], "iao_charge": -0.37}, {"atom": "As96", "bonds_angstrom": {"Ga104": 2.456, "Ga88": 2.484, "In83": 2.621}, "bond_angles_degrees": [97.4, 100.3, 100.8], "iao_charge": -0.21, "iao_charge_in_the_clean_stack": -0.18}, {"atom": "In99", "bonds_angstrom": {"O105": 2.112, "O111": 2.161, "O137": 2.189, "Ga263": 2.531}, "bond_angles_degrees": [83.9, 85.4, 115.6, 116.0, 122.2, 124.3], "iao_charge": 0.9, "iao_charge_in_the_clean_stack": 0.95}, {"atom": "O184", "bonds_angstrom": {"Al202": 1.713, "Al143": 1.816, "Al207": 1.835}, "bond_angles_degrees": [88.5, 132.2, 132.5], "iao_charge": -0.92, "iao_charge_in_the_clean_stack": -0.9}, {"atom": "O112", "bonds_angstrom": {"Al180": 1.707, "Ga100": 1.786}, "bond_angles_degrees": [152.9], "iao_charge": -0.88, "iao_charge_in_the_clean_stack": -0.86}, {"atom": "Al143", "bonds_angstrom": {"O105": 1.719, "O162": 1.727, "O238": 1.792, "O184": 1.816}, "bond_angles_degrees": [85.2, 91.0, 107.5, 115.5, 121.6, 127.1], "iao_charge": 1.35, "iao_charge_in_the_clean_stack": 1.33}], "new_bonds_angstrom": {"In81–Ga263": 2.54, "Ga84–Ga263": 2.4, "Ga98–Ga263": 2.58, "In99–O137": 2.19, "In99–Ga263": 2.53, "Al143–O184": 1.82}, "broken_bonds_angstrom": {"As96–In99": 3.93, "In99–O184": 3.34, "O112–Al143": 2.86}, "largest_move_of_a_host_atom_angstrom": {"within 5 Å": 1.34, "beyond": 0.8}, "hirshfeld_spins": {"Ga263": 0.24, "As90": 0.15, "In99": 0.14, "Ga98": 0.13}, "hyperfine_couplings_MHz": [{"atom": "In99", "isotope": "In-115", "isotropic": 2063.4, "principal_values": [2020.4, 2036.7, 2133.1]}, {"atom": "Ga98", "isotope": "Ga-69", "isotropic": 231.1, "principal_values": [184.5, 188.1, 320.6]}, {"atom": "Ga263", "isotope": "Ga-69", "isotropic": 129.8, "principal_values": [53.4, 59.4, 276.8]}, {"atom": "As90", "isotope": "As-75", "isotropic": 14.6, "principal_values": [-51.3, -47.7, 142.7]}], "localised_orbitals": [{"eV": 0.37, "spin": "up", "filling": 1.0, "share_on_the_near_atoms": 0.66, "largest_shares": {"Ga263": 0.18, "As90": 0.13, "In99": 0.1, "Ga98": 0.1}}, {"eV": 1.23, "spin": "down", "filling": 0.0, "share_on_the_near_atoms": 0.76, "largest_shares": {"Ga263": 0.22, "As90": 0.13, "Ga98": 0.13, "In99": 0.13}}], "included_correction_for_periodic_images_eV": 0.03, "near_atoms_angstrom": {"Ga263": [0.4, -0.37, 0.17], "Ga84": [1.55, 1.33, -1.07], "In81": [-1.56, -1.69, -0.77], "In99": [0.23, 0.92, 2.34], "Ga98": [1.59, -1.98, 1.8], "As75": [0.14, 2.9, -2.37], "O105": [0.03, 3.03, 2.38], "As78": [-3.05, -0.17, -2.34], "As74": [2.96, -0.15, -2.49], "As73": [0.1, -3.04, -2.41], "O107": [0.14, -2.72, 2.81], "As96": [-2.97, 2.62, 0.81], "As92": [2.93, 2.74, 0.49], "O111": [-0.65, -0.14, 4.0], "In67": [-1.43, 1.33, -3.76], "O137": [1.9, 1.23, 3.72], "Ga66": [1.51, -1.61, -3.86], "In83": [-1.63, 4.18, -0.81], "Ga88": [-4.34, 1.35, -0.83], "Ga100": [1.37, 4.22, 1.69], "Al143": [-0.57, 3.56, 3.9], "Al202": [-0.98, 0.76, 5.44], "O184": [-1.45, 2.31, 4.88], "O238": [0.79, 3.56, 5.05], "O112": [1.64, 5.21, 3.16], "O162": [-2.04, 4.46, 4.01], "Ga104": [-4.6, 4.29, 1.57], "Al207": [-2.44, 3.66, 5.63], "Al180": [2.64, -5.73, 4.28]}}, "change of HSE06's formation energy in a cell of twice the area, eV": 0.08, "higher_forms_without_the_electronic_search": {"r²SCAN": [{"eV_higher": 0.29, "net_spin_moment_mu_B": 1, "new_bonds_angstrom": {"In81–Ga263": 2.57, "Ga84–Ga263": 2.39, "Ga98–Ga263": 2.44, "In99–Ga263": 2.74}}, {"eV_higher": 0.35, "net_spin_moment_mu_B": 1, "new_bonds_angstrom": {"In81–Ga263": 2.53, "Ga84–Ga263": 2.4, "Ga98–O113": 2.0, "In99–O137": 2.23, "In99–Ga263": 2.5, "Al143–O184": 1.81}, "broken_bonds_angstrom": {"As96–In99": 3.87, "In99–O184": 3.43, "In101–O113": 2.88, "O112–Al143": 3.0}}, {"eV_higher": 0.84, "net_spin_moment_mu_B": 1, "new_bonds_angstrom": {"In81–Ga84": 2.99, "Ga98–Ga263": 2.43, "In99–Ga263": 2.56, "O111–Ga263": 1.98, "O137–Ga263": 2.06}, "broken_bonds_angstrom": {"In99–O111": 3.07, "In101–O235": 2.97}}]}}, {"charge": "−2", "formation_energy_eV": {"HSE06": 3.38, "HISS": 3.77, "r²SCAN": 2.87}, "in_HSE06": {"net_spin_moment_mu_B": 0, "atoms": [{"atom": "Ga263", "bonds_angstrom": {"Ga84": 2.379, "Ga98": 2.417, "In99": 2.49, "In81": 2.53}, "bond_angles_degrees": [88.5, 97.6, 108.4, 113.5, 118.0, 125.5], "iao_charge": -0.52}, {"atom": "As96", "bonds_angstrom": {"Ga104": 2.44, "Ga88": 2.483, "In83": 2.625}, "bond_angles_degrees": [96.7, 100.2, 100.5], "iao_charge": -0.22, "iao_charge_in_the_clean_stack": -0.18}, {"atom": "In99", "bonds_angstrom": {"O105": 2.124, "O111": 2.191, "O137": 2.358, "Ga263": 2.49}, "bond_angles_degrees": [78.7, 81.9, 112.3, 114.6, 117.9, 127.4], "iao_charge": 0.83, "iao_charge_in_the_clean_stack": 0.95}, {"atom": "O184", "bonds_angstrom": {"Al202": 1.714, "Al143": 1.827, "Al207": 1.836}, "bond_angles_degrees": [88.1, 132.7, 132.9], "iao_charge": -0.92, "iao_charge_in_the_clean_stack": -0.9}, {"atom": "O112", "bonds_angstrom": {"Al180": 1.705, "Ga100": 1.789}, "bond_angles_degrees": [152.1], "iao_charge": -0.89, "iao_charge_in_the_clean_stack": -0.86}, {"atom": "Al143", "bonds_angstrom": {"O105": 1.707, "O162": 1.727, "O238": 1.788, "O184": 1.827}, "bond_angles_degrees": [84.5, 90.7, 108.8, 115.6, 119.4, 128.5], "iao_charge": 1.34, "iao_charge_in_the_clean_stack": 1.33}], "new_bonds_angstrom": {"In81–Ga263": 2.53, "Ga84–Ga263": 2.38, "Ga98–Ga263": 2.42, "In99–O137": 2.36, "In99–Ga263": 2.49, "Al143–O184": 1.83}, "broken_bonds_angstrom": {"As96–In99": 3.65, "In99–O184": 3.28, "O112–Al143": 2.83}, "largest_move_of_a_host_atom_angstrom": {"within 5 Å": 1.1, "beyond": 0.77}, "localised_orbitals": [{"eV": 0.72, "spin": "both", "filling": 1.0, "share_on_the_near_atoms": 0.65, "largest_shares": {"Ga263": 0.17, "As90": 0.14, "In99": 0.11, "Ga98": 0.11}}], "included_correction_for_periodic_images_eV": 0.18, "near_atoms_angstrom": {"Ga263": [0.5, -0.41, 0.26], "Ga84": [1.56, 1.28, -1.04], "In81": [-1.52, -1.57, -0.71], "In99": [-0.01, 0.99, 2.26], "Ga98": [1.64, -1.96, 1.73], "As75": [0.15, 2.87, -2.36], "As73": [0.11, -3.02, -2.37], "As78": [-3.06, -0.17, -2.35], "As74": [2.98, -0.17, -2.48], "O107": [0.17, -2.72, 2.8], "O105": [0.0, 3.11, 2.39], "As96": [-2.96, 2.58, 0.81], "As92": [2.92, 2.76, 0.48], "O111": [-0.68, -0.14, 4.01], "In67": [-1.43, 1.32, -3.75], "O137": [1.84, 1.22, 3.69], "Ga66": [1.52, -1.62, -3.85], "In83": [-1.61, 4.15, -0.8], "Ga88": [-4.35, 1.34, -0.84], "Ga100": [1.37, 4.24, 1.69], "Al143": [-0.56, 3.6, 3.92], "Al202": [-0.97, 0.77, 5.45], "O184": [-1.43, 2.33, 4.89], "O238": [0.81, 3.58, 5.07], "O112": [1.64, 5.21, 3.17], "O162": [-2.05, 4.47, 4.04], "Ga104": [-4.57, 4.25, 1.56], "Al207": [-2.43, 3.67, 5.64], "Al180": [2.66, -5.74, 4.28]}}, "change of HSE06's formation energy in a cell of twice the area, eV": -0.07, "higher_forms_without_the_electronic_search": {"r²SCAN": [{"eV_higher": 0.28, "net_spin_moment_mu_B": 0, "new_bonds_angstrom": {"In81–Ga263": 2.53, "Ga84–Ga263": 2.41, "As90–Ga263": 2.56, "Ga98–In101": 3.06, "Ga98–O113": 1.89, "In99–O137": 2.21, "In99–Ga263": 2.55, "Al143–O184": 1.97}, "broken_bonds_angstrom": {"As90–In101": 3.71, "As96–In99": 4.11, "In99–O184": 3.41, "In101–O113": 3.04, "In101–O235": 3.26}}, {"eV_higher": 0.8, "net_spin_moment_mu_B": 0, "new_bonds_angstrom": {"In81–Ga84": 3.03, "Ga98–Ga263": 2.42, "In99–Ga263": 2.55, "O111–Ga263": 2.06, "O137–Ga263": 2.11}, "broken_bonds_angstrom": {"In99–O111": 3.04, "In101–O235": 3.05}}]}}], "agreement_of_the_functionals": {"formation_energies_of_one_sign": "5 of 5"}, "run_times": ["r²SCAN relaxation in our DFT code, 67 runs (262 atoms): 176 to 2,479 s each on 16 vCPUs (AMD EPYC, AMD EPYC 9755, Intel Xeon, Intel Xeon 6975P-C, Intel Xeon Platinum 8375C, Intel Xeon Platinum 8488C).", "search of the defect's forms with the learned potential PET-MAD, 2 runs (262 atoms): 225 to 520 s each on 16 vCPUs (AMD EPYC).", "r²SCAN single point with a search for lower states in our DFT code, 4 runs (262 atoms): 114 to 335 s each on 32 vCPUs (AMD EPYC, AMD EPYC 9755).", "r²SCAN rough single points on the proposed forms in our DFT code, 6 runs (262 atoms): 159 to 301 s each on 16 vCPUs (AMD EPYC, Intel Xeon, Intel Xeon 6975P-C, Intel Xeon Platinum 8488C).", "relaxations with a learned potential, and not DFT, 12 runs (262 atoms): 7 to 18 s each on one shared H100.", "r²SCAN single point with a search for lower states in our DFT code, 2 runs (262 atoms): 16 to 19 s each on one H100.", "HSE06 relaxation in our DFT code, 8 runs (262 atoms): 330 to 1,226 s each on 32 vCPUs (AMD EPYC, AMD EPYC 9755, Intel Xeon).", "HSE06 single point with a search for lower states in our DFT code (262 atoms): 55 s on one H200.", "HSE06 single point with a search for lower states in our DFT code, 11 runs (262 atoms): 54 to 69 s each on one H100.", "HISS single point with a search for lower states in our DFT code, 6 runs (262 atoms): 68 to 74 s each on one H100.", "TASK single point with a search for lower states in our DFT code, 5 runs (262 atoms): 15 to 20 s each on one H100.", "TASK single point with a search for lower states in our DFT code (262 atoms): 143 s on 32 vCPUs (AMD EPYC).", "r²SCAN relaxation in our DFT code (262 atoms): 15 s on one H100.", "HSE06 relaxation in our DFT code (524 atoms): 81 s on one H200.", "HSE06 relaxation in our DFT code, 5 runs (524 atoms): 61 to 170 s each on one H100."]}